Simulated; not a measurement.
{"formula": "C12H9EuN2O8", "space_group": "Cc", "property": "Mössbauer parameters", "of": {"nucleus": "151Eu"}, "method": {"name": "r²SCAN+rVV10", "program": "dft", "known_error": "In our tests its isomer shifts missed 26 measured ones by 1.3 mm/s on average, of a range of 14."}, "notes": ["The parameters are for atoms at rest. Velocities are for the γ ray of 21.54 keV. The coupling is eQVzz, for the ground level's tabulated quadrupole moment Q of +903 mb (Stone, IAEA, INDC(NDS)-0833, 2021).", "The isomer shift is against EuF₃, from the density at the nucleus by a straight line that is fitted to the measured shifts of 26 sites. It spreads the shifts of Eu(II) about half as widely again as they are measured. For Eu(III) it has held only in oxides and a fluoride. Beside Cl and Br, r²SCAN left that ion partly divalent, and its shift 4 mm/s too low. We haven't compared this nucleus's calculated couplings with measured ones.", "Spin–orbit coupling is left out, which can move the gradients at and beside Eu. In our tests it moved some heavy elements' by next to nothing, and Bi's in Bi₂Se₃ by over half.", "The gradients are those of the magnetic state, whose order, uneven filling of the orbitals or slight distortion can give a site a gradient or an asymmetry that the structure's symmetry forbids.", "The remaining notes are on the crystal's structure and ground state.", "r²SCAN puts Eu's filled 4f levels too high, which narrows the gap of a compound of divalent Eu or closes it, and its volume can be 5% too small. It also binds trivalent Eu too weakly, by about 0.6 eV for each Eu atom beyond its usual error, in our test against measurement.", "Beside the open 4f shell of trivalent Ce, Eu or Yb, the gap in r²SCAN+rVV10 usually opens at the 4f levels, and was 4 to 8 times too narrow in our tests on five oxides.", "r²SCAN+rVV10 can choose the wrong magnetic order, or give one to a crystal that really has none."], "caution": "The crystal's structure or ground state is in some doubt; see the notes after the results.", "structure": {"cell": {"a": 17.753, "b": 10.293, "c": 7.255, "beta": 97.44}, "sites": [["N", "4a", 0, 0.0881, 0], ["N", "4a", 0.0279, 0.3178, 0.8656], ["H", "4a", 0.1154, 0.2161, 0.4103], ["H", "4a", 0.1102, 0.41, 0.2327], ["H", "4a", 0.2037, 0.0915, 0.8848], ["H", "4a", 0.2267, 0.4495, 0.8055], ["H", "4a", 0.2379, 0.1386, 0.3291], ["H", "4a", 0.2583, 0.2221, 0.1619], ["H", "4a", 0.2829, 0.1972, 0.7504], ["H", "4a", 0.3374, 0.0799, 0.7346], ["H", "4a", 0.4869, 0.2637, 0.0197], ["Eu", "4a", 0.3942, 0.2406, 0.4573], ["C", "4a", 0.0123, 0.1429, 0.4988], ["C", "4a", 0.0364, 0.4401, 0.8107], ["C", "4a", 0.0685, 0.1031, 0.9428], ["C", "4a", 0.0824, 0.1316, 0.439], ["C", "4a", 0.0879, 0.2384, 0.8972], ["C", "4a", 0.1068, 0.4913, 0.7827], ["C", "4a", 0.1128, 0.0086, 0.4129], ["C", "4a", 0.1628, 0.2858, 0.8826], ["C", "4a", 0.1702, 0.4143, 0.8209], ["C", "4a", 0.3993, 0.4658, 0.1097], ["C", "4a", 0.4662, 0.0192, 0.7775], ["C", "4a", 0.4733, 0.4701, 0.0321], ["O", "4a", 0.1796, 0.0022, 0.3514], ["O", "4a", 0.2237, 0.2149, 0.9262], ["O", "4a", 0.2675, 0.2137, 0.2976], ["O", "4a", 0.3097, 0.1497, 0.6618], ["O", "4a", 0.3609, 0.4307, 0.6064], ["O", "4a", 0.3807, 0.3604, 0.1782], ["O", "4a", 0.4049, 0.0313, 0.3199], ["O", "4a", 0.4701, 0.1303, 0.7089]], "relaxed_in": "r²SCAN+rVV10", "starting_structure": "a measured one from the Crystallography Open Database"}, "values": {"sites": {"Eu": {"isomer_shift_mm_per_s": 0.8, "quadrupole_coupling_mm_per_s": null}}}, "ground_state": {"method": "r²SCAN+rVV10", "program": "dft", "energy_above_hull_meV_per_atom": 171, "magnetic_order": "ferromagnetic", "kind_of_order_is_decided_in_this_method": false}, "notes_on_the_results": {"notes": ["At Eu the calculation gives a quadrupole coupling eQVzz of +7.42 mm/s, from Vzz = +5.90 at 27° to its shortest bond (to O) and η = 0.41, with Vzz in 10²¹ V/m².", "No quadrupole coupling is given as a value, since the f shell isn't half full, and this calculation can't be relied on for which of its orbitals are filled.", "No hyperfine field is given, since in our tests at Eu and Gd its contact part was 3 to 8 times the whole measured field.", "The remaining notes are on the crystal's structure and ground state.", "Its Eu has a moment of about 6 μB, which marks it as trivalent, or nearly so. The real trivalent ion has no moment in its ground state, since its orbital moment, which is left out here, cancels its spin. r²SCAN+rVV10 also puts its one empty majority-spin 4f level at or just above the Fermi level, which closes any real gap or makes it far too narrow.", "The magnetic order is undecided, since the lowest states are too close to rank with confidence."]}, "run_times": {"this_property": ["r²SCAN+rVV10 single point with electric field gradients, 2 runs (64 atoms, spin-polarised): 4.0 min (80 k-points) and 7.3 min (175 k-points) on 16 vCPUs (AMD EPYC)."]}}